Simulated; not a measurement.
{"formula": "MnPtGa", "space_group": "P6_3/mmc", "property": "relaxed structure and ground state", "method": {"name": "LAK", "program": "VASP 6.6.1", "in_general": "The crystal is relaxed with density functional theory in VASP, a plane-wave PAW code, using LAK, a meta-GGA functional, with spin. DFT starts from a learned potential's guess (PET-MAD or PET-OMat) where that lies near the starting structure, and from the starting structure too where the guess goes far. A few collinear magnetic orders are tried wherever a moment survives, and the relaxation keeps the starting symmetry unless such an order lowers it. All this is at 0 K, for perfectly ordered crystals, without zero-point energy, spin–orbit coupling, a Hubbard U or long-range dispersion forces. VASP gives the energies, forces and stresses, and our own optimiser moves the atoms and the cell, with the stress corrected for the finite cutoff."}, "values": {"volume_Å3_per_atom": 15.81, "density_g_per_cm3": 11.2, "formation_energy_eV_per_atom": -0.667, "band_gap_eV": 0.0, "magnetic_order": "ferromagnetic", "net_spin_moment_μB_per_formula_unit": 4.1, "largest_atomic_spin_moment_μB": 4.14}, "structure": {"cell": {"a": 4.38, "c": 5.708}, "sites": [["Mn", "2a", 0, 0, 0], ["Pt", "2c", "1/3", "2/3", 0.25], ["Ga", "2d", "1/3", "2/3", 0.75]], "relaxed_in": "LAK", "starting_structure": "a measured one from the Crystallography Open Database", "before_relaxation": {"space_group": "P6_3/mmc", "cell": {"a": 4.328, "c": 5.576}, "sites": [["Mn", "2a", 0, 0, 0], ["Pt", "2c", "1/3", "2/3", 0.25], ["Ga", "2d", "1/3", "2/3", 0.75]]}}, "measured": ["Measured at an unlisted temperature: a = 4.328 Å and c = 5.576 Å (Journal of the Less-Common Metals 99, 125, 1984; COD 1523336). The relaxed volume is 4.8% larger."], "notes_on_the_results": {"notes": ["Relaxed MnPtGa: space group P6_3/mmc, 6 atoms in the primitive cell, 15.81 Å³ per atom, 11.20 g/cm³", "Neighbours: Mn has 2 Mn at 2.85 Å, 6 Pt at 2.90 Å and 6 Ga at 2.90 Å. Pt has 5 Ga (3 at 2.53 and 2 at 2.85 Å) and 6 Mn at 2.90 Å. Ga has 5 Pt (3 at 2.53 and 2 at 2.85 Å) and 6 Mn at 2.90 Å. The shortest Pt–Pt distance is 3.81 Å and Ga–Ga 3.81 Å.", "Formation energy: −0.667 eV per atom, from antiferromagnetic δ-Mn (space group Im-3m, not its usual form), fcc Pt (space group Fm-3m, ferromagnetic in LAK, unlike the real metal) and α-Ga (space group Cmce).", "Magnetism: undecided, since the lowest states are too close to rank with confidence. One has opposed spins and no net moment, and the results here are for another, which is ferromagnetic, with a net moment of 4.10 μB per formula unit (μ₀M = 1.007 T). The moments within atomic spheres, whose radii are about 0.4 of each atom's shortest bond and so grow with it, are Mn 4.14, Pt 0.14, Ga −0.07 μB.", "This is the lowest state found from seven collinear starts. On the structure relaxed from parallel spins, rougher runs with fewer k-points give the states these energies in meV per Mn, by the share of Mn–Mn pairs that are opposed: parallel, 0; none at 2.86 Å and 1/3 at 4.37 Å, +15.2; half at 2.86 Å and none at 4.37 Å, +48; none at 2.86 Å and 2/3 at 4.37 Å, +55; all at 2.86 Å and none at 4.37 Å, +59. With each relaxed and with the full k-points, the best other state lies 3.7 meV per Mn higher. The best other state turns over less often than the simplest orders do, as with two layers up and two down, or unevenly, as with one spin in four. The lowest of those simplest orders lies at +41 meV per Mn with the full k-points. The list leaves out further states, from +107 up.", "Band gap (LAK): none, so it is a metal. The density of states at the Fermi level, averaged over about 0.1 eV, is 0.30 per eV per atom. Its spin polarisation is 1%, in favour of the minority spin."]}, "run_times": {"this_calculation": ["VASP, LAK single point, 6 runs (spin-polarised): from 1.8 min (6 atoms, 100 k-points, light settings) to 11 min (12 atoms, 147 k-points, light settings) on 4 vCPUs (AMD EPYC), summing to 36 min.", "VASP, LAK single point, 6 runs (spin-polarised): from 4.7 min (6 atoms, 1,008 k-points) to 23 min (24 atoms, 96 k-points, light settings) on 16 vCPUs (AMD EPYC), summing to 72 min.", "VASP, LAK single point (24 atoms, 252 k-points, spin-polarised): 52 min on 32 vCPUs (AMD EPYC).", "The learned potential PET-OMat, finite-difference Hessian to precondition DFT's relaxation, 7 runs: from 8 s (6 atoms) to 11 s (24 atoms) on 4 vCPUs (AMD EPYC), summing to 68 s.", "VASP, LAK relaxation, 4 runs (spin-polarised): from 8.2 min (6 atoms, 567 k-points, 3 steps) to 42 min (12 atoms, 96 k-points, 7 steps) on 16 vCPUs, summing to 76 min.", "VASP, LAK relaxation, 3 runs (spin-polarised): from 22 min (12 atoms, 240 k-points, 4 steps) to 2.3 h (24 atoms, 252 k-points, 6 steps) on 32 vCPUs, summing to 4.1 h.", "VASP, LAK single point with band energies (6 atoms, 1,008 k-points, bands at 109 k-points, spin-polarised): 11 min on 16 vCPUs (AMD EPYC).", "Together these used 205 vCPU-hours."]}}